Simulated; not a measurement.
{"material": "Pm-3m MgPd(100) on Fm-3m TaC(100)", "family": "joints between two conductors", "design": {"substrate": "TaC", "film": "MgPd", "fit": 1}, "method": "One abrupt interface between two stoichiometric slabs in vacuum, at 0 K, with the film strained to the substrate. Each crystal was relaxed beforehand in r²SCAN+rVV10 in VASP. The learned potential PET-MAD ranked its faces and endings, and with D3 chose the arrangement, and but for a ferromagnet set the film's thinning and inner displacements and each slab's far face, which DFT holds as they are. r²SCAN+rVV10 in our DFT code (PAW, 480 eV, dipole correction) relaxed up to 6 Å on each side of the interface, and the same atoms of each slab alone, for up to three pairs of endings. The values are those of the pair with the highest work of separation less what its two cuts cost in the potential.", "check_against_measurements": {"summary": "The works were compared with published values for 30 pairs. The 6 pairs of solid elements, whose values rest on estimated surface energies, were 0.27 J/m² off (root mean square), but the 24 of a metal on a carbide, nitride or boride, mostly measured as liquid drops and then raised by 28% (the median by which the solid metals' calculated surface energies exceed their liquids' measured surface tensions), were 1.3 J/m² too high on average, and their differences hardly beat predicting none (1.15 against 1.26 J/m²). The work functions of 41 faces, nearly all of elements, were 0.31 eV off, and 0.11 eV too low on average. Works between other compounds, and the distance, are unchecked. About a fifth of the library was added after this comparison: most of its magnets, ordered alloys and semimetals, every crystal of over 24 atoms, and those with Pr, Nd or a noble gas.", "properties": {"work of separation": {"bar": "missed, with an error in a change of 1.18 J/m², against a bar of 0.45 and 1.44 for predicting no change", "least_change_taken_as_resolved": "1.45 J/m²"}, "contact potential": {"bar": "missed, with an error in a change of 0.41 eV, against a bar of 0.30 and 0.82 for predicting no change", "least_change_taken_as_resolved": "0.45 eV"}}}, "warnings": ["Nothing tests whether the two crystals would react, or whether this interface could be grown. Other faces, endings or oxygen contents can give very different values."], "caution": "Some of these results are doubtful; see the notes after them.", "substrate": {"formula": "TaC", "space_group": "Fm-3m", "lattice_lengths_A": [4.455, 4.455, 4.455], "face": "(100)", "cells_in_the_ending": 1, "outer_planes_before_relaxing": "TaC, TaC at 2.2 Å", "bare_work_function_eV": 3.63}, "film": {"formula": "MgPd", "space_group": "Pm-3m", "lattice_lengths_A": [3.142, 3.142, 3.142], "face": "(100)", "cells_in_the_ending": 1, "outer_planes_before_relaxing": "Pd, Mg at 1.6 Å", "bare_work_function_eV": 4.56}, "fit": "1 cell of MgPd(100) on 1 of TaC(100), with [001] along [011], in 9.9 Å² and 20 atoms; the film is strained by +0.3% and +0.3% in the plane and −0.2% along its normal", "values": {"work_of_separation_J_per_m2": 3.32, "shortest_distance_across_A": 2.08, "contact_potential_eV": 0.93}, "standard_errors": {}, "definitions": {"work_of_separation_J_per_m2": "The energy to part the interface into two relaxed slabs, with the film still strained.", "shortest_distance_across_A": "The shortest distance between an atom of the substrate and one of the film.", "contact_potential_eV": "The film's work function less the substrate's, on the bare faces that join."}, "search": ["the learned potential PET-MAD, with D3's dispersion, relaxed 32 placings of 2 pairs of endings, and has a work of separation of 3.31 J/m² for this one", "TaC ends, before relaxing and in one cell of its face, in TaC, TaC at 2.2 Å", "MgPd ends, before relaxing and in one cell of its face, in Pd, Mg at 1.6 Å"], "other_endings": ["in the same DFT with MgPd ending in Mg, Pd at 1.6 Å, which ranks 0.86 J/m² behind: contact potential −0.47 eV and work of separation 2.45 J/m²"], "bonding": "shortest distance across 2.08 Å (Pd–C, the film's atom first); contacts within 1.17 times their covalent radii and 0.7 Å of both atoms' shortest: Pd–C 10.1 per nm² at 2.08 Å, Mg–Ta 10.1 per nm² at 3.62 Å", "structure": {"cell_A": [[3.15, 0.0, 0.0], [0.0, 3.15, 0.0], [0.0, 0.0, 38.4]], "symbols": "Ta C Ta C Ta C Ta C Ta C Ta C Mg Pd Mg Pd Mg Pd Mg Pd", "substrate_atoms": 12, "positions_from_the_learned_potential_A": [[1.58, 1.58, 7.43], [0.0, 0.0, 7.21], [0.0, 3.15, 9.57], [1.58, 1.58, 9.49], [1.58, 1.58, 11.74], [3.15, -0.0, 11.74], [3.15, 0.0, 13.96], [1.57, 1.58, 13.95], [1.58, 1.57, 16.14], [0.0, 3.14, 16.21], [0.0, 3.15, 18.34], [1.58, 1.57, 18.4], [0.01, 3.14, 31.19], [1.59, 1.57, 29.73], [0.01, 3.14, 28.13], [1.59, 1.57, 26.57], [0.01, 3.14, 25.04], [1.59, 1.57, 23.5], [0.01, 3.15, 21.96], [1.58, 1.57, 20.48]], "relaxed_positions_A": [[1.58, 1.58, 7.43], [0.0, 0.0, 7.21], [0.0, 3.15, 9.57], [1.58, 1.58, 9.49], [1.58, 1.58, 11.74], [3.15, 0.0, 11.74], [3.15, 0.01, 13.96], [1.57, 1.58, 13.95], [1.58, 1.57, 16.14], [0.0, 3.15, 16.2], [0.0, 3.15, 18.32], [1.58, 1.57, 18.37], [0.0, 3.15, 31.28], [1.58, 1.57, 29.82], [0.01, 3.15, 28.22], [1.58, 1.57, 26.67], [0.01, 3.15, 25.08], [1.58, 1.57, 23.5], [0.0, 3.15, 21.94], [1.58, 1.57, 20.45]], "largest_force_eV_per_A": 0.044}, "notes_on_the_results": {"known_limit": "Where a line on other endings gives only their values, their warnings weren't printed. Such an ending may have a field, charge in its bands, next to no gap or rearranged atoms, as about half of those in a test of junctions did. "}, "run_times": ["structure search with the learned potential PET-MAD and D3 (20 atoms): 66 s on 16 vCPUs (AMD EPYC).", "r²SCAN+rVV10 relaxation of a slab in our DFT code, 5 runs (8 to 20 atoms): 12 to 63 s each on 16 vCPUs (AMD EPYC, Intel Xeon).", "r²SCAN+rVV10 single point of a slab in our DFT code, 5 runs (8 to 20 atoms): 6 to 29 s each on 16 vCPUs (AMD EPYC, Intel Xeon)."]}